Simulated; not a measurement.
{"formula": "CeRuPO", "space_group": "P4/nmm", "property": "plasma frequency and Fermi velocity", "method": {"name": "r²SCAN", "program": "The DFT code and BoltzTraP2 26.3.1", "known_error": "In our tests on 28 metals, its plasma frequencies missed the measured ones by 13% in the median and were mostly too high, most of all in the magnets Fe and FeSn, at 1.7 and 2.6 times the measured."}, "notes": ["BoltzTraP2 interpolated the bands from 369 irreducible k-points. The sums over the Fermi surface are at 300 K, without spin–orbit coupling. The plasma frequency is Drude's, unscreened. All electrons are taken to have one mean free path λ, which isn't calculated. Correlations that make electrons heavier are left out.", "These are the figures of the magnetic order that is given, and can change much with that order.", "Where Ce's 4f states lie at the Fermi level, their correlation can make the real velocity and plasma frequency far lower.", "The remaining notes are on the crystal's structure and ground state.", "r²SCAN leaves the 4f electron of trivalent Ce at the Fermi level, which can make an insulator a metal. A partly filled 4f shell has several states in r²SCAN, and a calculation can end in one that is up to 0.1 eV per atom above the lowest.", "r²SCAN can give a metal moments that are too large, or that the real one lacks, and can choose the wrong order."], "structure": {"origin_choice": 2, "cell": {"a": 4.004, "c": 8.097}, "sites": [["Ce", "2c", 0.25, 0.25, 0.3502], ["Ru", "2a", 0.75, 0.25, 0], ["P", "2c", 0.25, 0.25, 0.8565], ["O", "2b", 0.75, 0.25, 0.5]], "relaxed_in": "r²SCAN", "starting_structure": "a calculated one from the Materials Project"}, "values": {"plasma_frequency_eV": 1.85, "rms_fermi_velocity_1e5_m_per_s": 1.71, "resistivity_times_mean_free_path_1e-16_ohm_m2": 39.0, "lowest_plasma_frequency_eV": 0.89, "highest_plasma_frequency_eV": 2.18, "resistivity_times_mean_free_path_along_best_axis_1e-16_ohm_m2": 32.7, "resistivity_times_mean_free_path_along_worst_axis_1e-16_ohm_m2": 63.6, "spin_polarisation_of_current_percent": -61}, "ground_state": {"method": "r²SCAN", "program": "dft", "energy_above_hull_meV_per_atom": 0, "magnetic_order": "ferromagnetic"}, "notes_on_the_results": {"notes": ["The plasma frequency is 2.18 eV in the ab plane and 0.89 along c, with a root mean square of 1.85.", "The resistivity times λ is 32.7 × 10⁻¹⁶ Ω m² in the ab plane and 63.6 along c, with a harmonic mean of 39.0.", "The mean plasma frequency is 0.82 eV for the majority spin and 1.66 eV for the minority spin, which add in squares. In these sums the two spins have 0.65 and 0.08 states per eV and atom, with root-mean-square velocities of 0.81 and 4.51 × 10⁵ m/s. With one relaxation time, the current's spin polarisation is 61%, in favour of the minority spin."]}, "run_times": {"this_property": ["r²SCAN single point with band energies, 5 runs (8 atoms, 864 k-points, spin-polarised): from 21 s (bands at 65 k-points) to 49 s (bands at 320 k-points) on 16 vCPUs (AMD EPYC), summing to 3.3 min.", "BoltzTraP2, band interpolation and Boltzmann transport, 3 runs (8 atoms, 20 bands): from 4 s (65 irreducible k-points) to 8 s (369 irreducible k-points) on 4 vCPUs (AMD EPYC), summing to 17 s.", "Together these used 54 vCPU-minutes."]}}